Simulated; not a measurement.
{"property": "hyperfine couplings of a paramagnetic defect, as ESR and ENDOR would see them", "host": "rutile GeO₂", "formula": "GeO2", "defect": "Rh on a site of Ge", "symbol": "Rh_Ge", "charge": 0, "spin_S": "1/2", "method": "Every coupling is calculated by DFT, and not measured, in the plane-wave PAW program VASP 6.6.1 (a patched build), with the tensors as in Szász, Hornos, Marsman and Gali (Phys. Rev. B 88, 075202). Each is under its method's name: the screened hybrid HSE06; DD-PBE0, an unscreened hybrid with a share of 1/ε∞ = 0.249 of exact exchange (with ε∞ from r²SCAN in our DFT code); the meta-GGA r²SCAN; or the GGA PBEsol. With less exact exchange a trapped carrier tends to spread further. The cell has 144 sites, on r²SCAN's lattice from our DFT code, with the Γ point alone, a cutoff of 400 eV and the PAW files Ge_d_GW, O and Rh_sv_GW. The starting structure and the spin came from an earlier search over sites, shapes and spins, in r²SCAN and HSE06 in our DFT code. HSE06 relaxed it at that spin, aiming at forces under 0.05 eV/Å. Each method was then made self-consistent at that one structure and spin, from HSE06's orbitals. The contact term includes VASP's perturbative term for the core's polarisation at O and Rh, which VASP finds with a GGA's potential in every method. It leaves out the frozen core's polarisation at Ge. The calculation is scalar-relativistic, with no spin–orbit coupling, and so has no g shift and no orbital term. It has no vibrations either. Nuclear spins, moments and abundances are from EasySpin's table, after Stone (IAEA INDC(NDS)-0658 and 0650).", "lab_check": "For transition-metal guests' own nuclei, the method missed its check against 28 measured couplings: HSE06's median error in a coupling's size was 39%, with 8 within 30%. DD-PBE0's was 39%, r²SCAN's 51% and PBEsol's 48%. Even the 16 d³ and d⁵ ions of V to Fe, which have little orbital moment, were all too small in size in HSE06, by 30 to 57%. The 5 d⁷ and d⁸ ions of Co, Ni and Cu, whose orbital term is left out, were all too large, by 15 to 216%. For nuclei other than transition-metal guests' own, the method passed its check against 73 measured couplings of 45 centres: HSE06's median error in a coupling's size was 7%, with 65 within 30%. DD-PBE0's was 7%, r²SCAN's 10% and PBEsol's 19%. HSE06's median error in 16 measured quadrupole couplings' sizes was 8%, and 58 of 71 centres had the point group of their source's model. Signs weren't checked, and many of the measured values were read from abstracts or from others' tables. Another 8 measured centres have no finished calculation.", "known_error": "In tests in HSE06 on a few centres, the largest coupling of the atom with the most spin changed by up to 7% in a cell twice as large (5 centres, in SiC, AlN, Si₃N₄ and HfO₂), by up to 3% with a higher cutoff and finer grids (9 centres), and by under 1% when relaxed further (10). In the first two of those tests, weaker couplings changed by up to 11% and 6%. All of those were at the Γ point. For five more centres in smaller cells of InGaZnO₄, In₂O₃ and ZnO, three of them at a mean-value point, the higher cutoff and finer grids changed none by over 4%. In narrower gaps the spin reaches further, and the errors are larger: for Se⁺ in Si, in PBEsol, 512 sites on a mesh changed the nearest Si's coupling by about 20%, and a weaker one by over a factor of two. Each PAW file was tested on a few small radicals or free ions, against all-electron X2C in PySCF in the same functional, with the coupling's operator by our own code. Each isotope below has VASP's error in a for the worst test with s-like spin, and for the worst with pure p or d spin, whose a comes from polarisation alone, where there was such a test. Those errors are percentages of the all-electron HSE06 value, and a positive one lies on the side away from zero. With p or d spin, much of r²SCAN's and PBEsol's difference from HSE06 in a is this error in the core's treatment, so b and the atoms' spins compare the functionals more fairly. The field gradients weren't tested in that way. Quadrupole couplings of B, Zn, Ga, Ge and In may be somewhat off. Searching 47 defects again, with three times the random moves, found a state that was over 0.1 eV lower at 5 of their 154 stable charges (3%), all in oxides.", "definitions": "Couplings are for H = S·A·I, with the state's whole spin S, and include the sign of the isotope's magnetic moment. The isotropic part a is the contact term. The axial part b is half of the dipolar principal value of largest size, so an axial tensor has a + 2b along its axis and a − b across it. At g = 2, 28.0 MHz splits a line by 1 mT. Vzz is the electric field gradient's principal value of largest size, and η is |Vxx − Vyy|/|Vzz|. In the methods other than HSE06, b and Vzz are from the principal values whose axes lie nearest to HSE06's. An atom's spin is the net spin, in electrons, of all the space that is nearer to it than to any other atom, so a vacancy's is shared among its neighbours. The parts by angular momentum are those within its PAW sphere, which misses much of a diffuse orbital and can take in some of a neighbour's. Places are in Å from the defect's middle. They and the axes are in the Cartesian frame of the primitive cell below. A small v is a vacancy.", "notes": ["Spin lies in the d shell of Rh. Except in high-spin d⁵ and octahedral d³, the missing orbital term can change its couplings by up to a factor of three, or even their sign."], "structure_in_HSE06": {"in_words": "One Rh lies on a 6-fold site of Ge, with 6 O at 1.93 to 1.95 Å.", "atoms_as_element_x_y_z_spin": ["Rh 0.00 0.00 0.00 0.69", "O -1.36 1.36 0.00 0.09", "O 1.37 -1.37 0.00 0.09", "O -0.87 -0.87 -1.51 0.03", "O 0.87 0.87 1.51 0.03", "O 0.87 0.87 -1.52 0.03", "O -0.87 -0.87 1.52 0.03"]}, "spin_on_all_atoms_by_element": {"HSE06": {"Ge": -0.01, "O": 0.32, "Rh": 0.69}, "DD-PBE0": {"Ge": -0.01, "O": 0.31, "Rh": 0.69}, "r²SCAN": {"Ge": -0.01, "O": 0.39, "Rh": 0.62}, "PBEsol": {"Ge": -0.01, "O": 0.45, "Rh": 0.56}}, "isotopes": {"¹⁰³Rh": {"I": "1/2", "γ/2π_MHz/T": -1.348, "natural_abundance_percent": 100.0, "tests_on_radicals": {"with pure d spin": {"all_electron_a_in_HSE06_MHz": 95.3, "VASP's_error_percent": {"HSE06": 2, "r²SCAN": 7, "PBEsol": 1}}}}, "¹⁷O": {"I": "5/2", "γ/2π_MHz/T": -5.774, "Q_barn": -0.0256, "natural_abundance_percent": 0.038, "tests_on_radicals": {"with s-like spin": {"all_electron_a_in_HSE06_MHz": -275, "VASP's_error_percent": {"HSE06": 3, "r²SCAN": 15, "PBEsol": 6}}, "with pure p spin": {"all_electron_a_in_HSE06_MHz": -58.8, "VASP's_error_percent": {"HSE06": 5, "r²SCAN": 69, "PBEsol": 19}}, "VASP's_error_in_b_in_HSE06_percent": 2}}, "⁷³Ge": {"I": "9/2", "γ/2π_MHz/T": -1.49, "Q_barn": -0.19, "natural_abundance_percent": 7.73, "tests_on_radicals": {"with s-like spin": {"all_electron_a_in_HSE06_MHz": -209, "VASP's_error_percent": {"HSE06": -3, "r²SCAN": -4, "PBEsol": 0}}, "with pure p spin": {"all_electron_a_in_HSE06_MHz": -60.2, "VASP's_error_percent": {"HSE06": -12, "r²SCAN": -18, "PBEsol": 1}}, "VASP's_error_in_b_in_HSE06_percent": -1}}}, "about_the_shells": "No symmetry was imposed on the runs. The approximate point group has those of the crystal's operations that keep the nearby atoms within 0.07 Å (0.2 Å in a flexible network, if its bonds match), and the main spins and their couplings within 15%, in HSE06 or on a mesh if one was run. Spins and tensors are averaged over it, since the supercell and its k-point often have less symmetry than the defect. Where they split like nuclei by more than that, the group found is too low. A shell is the nuclei of one element that lie about as far from the defect's middle and whose principal values match within about 5% of the largest, by symmetry or by chance. Its values are their mean, and its place, neighbours and axis are those of one of them. Only the defect's own atoms, those with the most spin and the most strongly coupled are given, and none that lies nearly as close to the defect's image in the next cell. The values are for one frozen structure, whose spin can be gathered on fewer atoms than ESR finds. A real centre that hops or tunnels between like distortions shows their average, and one on another of the host's sites may differ.", "approximate_point_group": "D2h", "shells": [{"nucleus": "¹⁰³Rh", "count": 1, "role": "the defect's own and the one with the most spin in HSE06", "place_Å": "0.00 0.00 0.00", "neighbours": "6 O at 1.93 to 1.95 Å", "spin_on_each_atom": {"HSE06": 0.691, "DD-PBE0": 0.692, "r²SCAN": 0.622, "PBEsol": 0.559}, "spin_in_its_sphere_in_HSE06": {"s": 0.003, "p": 0.001, "d": 0.683}, "isotropic_a_MHz": {"HSE06": 40.8, "DD-PBE0": 42.3, "r²SCAN": 40.4, "PBEsol": 24.3}, "core's_part_of_a_in_HSE06_MHz": 14.4, "axial_b_MHz": {"HSE06": 23.5, "DD-PBE0": 23.5, "r²SCAN": 19.8, "PBEsol": 20.2}, "principal_values_in_HSE06_MHz": [87.8, 18.2, 16.6], "axis_of_b_in_HSE06": "0.00 0.00 1.00"}, {"nucleus": "¹⁷O", "count": 2, "place_Å": "-1.36 1.36 0.00", "from_the_nearest_atom_with_the_most_spin_Å": 1.93, "neighbours": "2 Ge at 1.88 Å and 1 Rh at 1.93 Å", "spin_on_each_atom": {"HSE06": 0.087, "DD-PBE0": 0.086, "r²SCAN": 0.093, "PBEsol": 0.097}, "spin_in_its_sphere_in_HSE06": {"s": 0.001, "p": 0.07}, "isotropic_a_MHz": {"HSE06": -7.31, "DD-PBE0": -7.17, "r²SCAN": -11.5, "PBEsol": -3.3}, "core's_part_of_a_in_HSE06_MHz": 12.3, "axial_b_MHz": {"HSE06": -15.5, "DD-PBE0": -15.5, "r²SCAN": -15.8, "PBEsol": -15.5}, "principal_values_in_HSE06_MHz": [-38.3, 8.64, 7.73], "axis_of_b_in_HSE06": "0.71 0.71 0.00", "quadrupole_coupling_eQVzz/h_MHz": {"HSE06": 6.81, "DD-PBE0": 6.8, "r²SCAN": 6.6, "PBEsol": 6.58}, "η_in_HSE06": 0.31}, {"nucleus": "¹⁷O", "count": 4, "place_Å": "-0.87 -0.87 -1.51", "from_the_nearest_atom_with_the_most_spin_Å": 1.95, "neighbours": "2 Ge at 1.86 to 1.89 Å and 1 Rh at 1.95 Å", "spin_on_each_atom": {"HSE06": 0.03, "DD-PBE0": 0.03, "r²SCAN": 0.04, "PBEsol": 0.048}, "spin_in_its_sphere_in_HSE06": {"p": 0.024}, "isotropic_a_MHz": {"HSE06": -3.27, "DD-PBE0": -3.18, "r²SCAN": -5.32, "PBEsol": -2.36}, "core's_part_of_a_in_HSE06_MHz": 4.26, "axial_b_MHz": {"HSE06": -6.6, "DD-PBE0": -6.58, "r²SCAN": -7.59, "PBEsol": -8.29}, "principal_values_in_HSE06_MHz": [-16.5, 4.19, 2.47], "axis_of_b_in_HSE06": "-0.71 0.71 0.00", "quadrupole_coupling_eQVzz/h_MHz": {"HSE06": 8.22, "DD-PBE0": 8.21, "r²SCAN": 7.88, "PBEsol": 7.73}, "η_in_HSE06": 0.15}, {"nucleus": "⁷³Ge", "count": 2, "place_Å": "0.00 0.00 -2.90", "from_the_nearest_atom_with_the_most_spin_Å": 2.9, "neighbours": "6 O at 1.86 to 1.92 Å", "spin_on_each_atom": {"HSE06": -0.001, "DD-PBE0": -0.001, "r²SCAN": -0.001, "PBEsol": -0.001}, "spin_in_its_sphere_in_HSE06": {"s": -0.001, "p": -0.001}, "isotropic_a_MHz": {"HSE06": 1.97, "DD-PBE0": 1.96, "r²SCAN": 3.18, "PBEsol": 2.93}, "axial_b_MHz": {"HSE06": -0.07, "DD-PBE0": -0.07, "r²SCAN": -0.07, "PBEsol": -0.06}, "principal_values_in_HSE06_MHz": [2.07, 2.02, 1.82], "axis_of_b_in_HSE06": "0.00 0.00 1.00", "quadrupole_coupling_eQVzz/h_MHz": {"HSE06": -22.2, "DD-PBE0": -22.2, "r²SCAN": -20.6, "PBEsol": -19.8}, "η_in_HSE06": 0.83}, {"nucleus": "¹⁷O", "count": 8, "place_Å": "0.85 -3.55 1.44", "from_the_nearest_atom_with_the_most_spin_Å": 3.93, "neighbours": "3 Ge at 1.88 to 1.91 Å", "spin_on_each_atom": {"HSE06": 0.002, "DD-PBE0": 0.002, "r²SCAN": 0.003, "PBEsol": 0.004}, "spin_in_its_sphere_in_HSE06": {"p": 0.002}, "isotropic_a_MHz": {"HSE06": -0.62, "DD-PBE0": -0.62, "r²SCAN": -0.8, "PBEsol": -0.66}, "core's_part_of_a_in_HSE06_MHz": 0.33, "axial_b_MHz": {"HSE06": -0.59, "DD-PBE0": -0.58, "r²SCAN": -0.73, "PBEsol": -0.79}, "principal_values_in_HSE06_MHz": [-1.79, -0.05, -0.01], "axis_of_b_in_HSE06": "-0.16 0.90 -0.41", "quadrupole_coupling_eQVzz/h_MHz": {"HSE06": 8.0, "DD-PBE0": 7.99, "r²SCAN": 7.81, "PBEsol": 7.76}, "η_in_HSE06": 0.09}, {"nucleus": "⁷³Ge", "count": 4, "place_Å": "2.22 -2.22 1.45", "from_the_nearest_atom_with_the_most_spin_Å": 3.45, "neighbours": "6 O at 1.86 to 1.91 Å", "spin_on_each_atom": {"HSE06": -0.001, "DD-PBE0": -0.001, "r²SCAN": -0.001, "PBEsol": 0.0}, "spin_in_its_sphere_in_HSE06": {"s": -0.001, "p": -0.001}, "isotropic_a_MHz": {"HSE06": 1.73, "DD-PBE0": 1.71, "r²SCAN": 2.4, "PBEsol": 2.09}, "axial_b_MHz": {"HSE06": -0.02, "DD-PBE0": -0.02, "r²SCAN": -0.03, "PBEsol": -0.01}, "principal_values_in_HSE06_MHz": [1.77, 1.74, 1.68], "quadrupole_coupling_eQVzz/h_MHz": {"HSE06": 17.6, "DD-PBE0": 17.6, "r²SCAN": 16.4, "PBEsol": 16.1}, "η_in_HSE06": 0.65}, {"nucleus": "¹⁷O", "count": 4, "place_Å": "-1.36 1.36 -2.88", "from_the_nearest_atom_with_the_most_spin_Å": 3.46, "neighbours": "3 Ge at 1.87 to 1.92 Å", "spin_on_each_atom": {"HSE06": 0.001, "DD-PBE0": 0.001, "r²SCAN": 0.002, "PBEsol": 0.003}, "spin_in_its_sphere_in_HSE06": {"p": 0.001}, "isotropic_a_MHz": {"HSE06": 0.93, "DD-PBE0": 0.92, "r²SCAN": 0.89, "PBEsol": 0.96}, "core's_part_of_a_in_HSE06_MHz": 0.16, "axial_b_MHz": {"HSE06": 0.27, "DD-PBE0": 0.27, "r²SCAN": 0.36, "PBEsol": 0.4}, "principal_values_in_HSE06_MHz": [1.47, 0.77, 0.54], "axis_of_b_in_HSE06": "0.60 -0.60 -0.53", "quadrupole_coupling_eQVzz/h_MHz": {"HSE06": 7.97, "DD-PBE0": 7.96, "r²SCAN": 7.77, "PBEsol": 7.71}, "η_in_HSE06": 0.04}, {"nucleus": "⁷³Ge", "count": 4, "place_Å": "-2.21 -2.21 -1.44", "from_the_nearest_atom_with_the_most_spin_Å": 3.44, "neighbours": "6 O at 1.88 to 1.91 Å", "spin_on_each_atom": {"HSE06": 0.0, "DD-PBE0": 0.0, "r²SCAN": 0.0, "PBEsol": 0.0}, "isotropic_a_MHz": {"HSE06": 0.53, "DD-PBE0": 0.52, "r²SCAN": 0.83, "PBEsol": 1.05}, "axial_b_MHz": {"HSE06": -0.04, "DD-PBE0": -0.04, "r²SCAN": -0.04, "PBEsol": -0.03}, "principal_values_in_HSE06_MHz": [0.6, 0.56, 0.45], "quadrupole_coupling_eQVzz/h_MHz": {"HSE06": 15.6, "DD-PBE0": 15.7, "r²SCAN": 14.4, "PBEsol": 14.1}, "η_in_HSE06": 0.4}], "agreement_between_methods": {"about": "Each is against HSE06. The overlap is 1 − Σ|s − s′|/Σ(|s| + |s′|) over all atoms, and is 1 where their spins are the same. The counts and the mean are over the shells above that have a principal value of 5 MHz or more in HSE06, and the mean is of the changes' sizes, in the principal value whose axis lies nearest to that of HSE06's largest. DD-PBE0 has nearly HSE06's share of exact exchange in this host, so their agreement is little test.", "DD-PBE0": {"overlap_of_the_atoms'_spins": 1.0, "shells_with_the_same_sign_of_a": "3 of 3", "same_strongest_shell": true, "mean_change_in_the_largest_principal_value_percent": 1}, "r²SCAN": {"overlap_of_the_atoms'_spins": 0.93, "shells_with_the_same_sign_of_a": "3 of 3", "same_strongest_shell": true, "mean_change_in_the_largest_principal_value_percent": 15}, "PBEsol": {"overlap_of_the_atoms'_spins": 0.87, "shells_with_the_same_sign_of_a": "3 of 3", "same_strongest_shell": true, "mean_change_in_the_largest_principal_value_percent": 17}}, "host_crystal": {"space_group": "P4_2/mnm", "primitive_cell_Å": ["0.0000 0.0000 2.8701", "4.4116 0.0000 0.0000", "0.0000 4.4116 0.0000"], "supercell_matrix": [[3, 0, 2], [-3, 2, 0], [-3, 0, 2]], "nearest_image_Å": 12.3}, "run_times": ["a rough start in PBEsol or PBEsol+U, an HSE06 relaxation, and the couplings in HSE06 and then in the three other methods, in VASP (144 atoms): 6,253 s on 16 vCPUs (AMD EPYC)."]}